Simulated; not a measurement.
{"formula": "SrMn(SO4)2", "space_group": "R-3", "property": "magnetic ordering temperature, exchange couplings and magnons", "method": {"name": "r²SCAN+U (U = 1.7 eV on Mn) fit to collinear orders' energies, with a classical Monte Carlo", "program": "The DFT code and UppASD 6.0.2", "known_error": "On oxides and fluorides with a U it was mostly too low, and came within a quarter of the measured ordering temperature for 7 of 9 in our first test but only 1 of 11 in a second, where it gave 0.1 to 2 times the measured one, and it was far too high for a ferromagnetic iodide."}, "notes": ["These values belong to the calculated collinear order, which may well not be the real one, and another order would have others.", "The couplings are from the energies of collinear orders, with the relaxed crystal held. 6 runs were made, in cells of up to 24 atoms. The k-meshes have 36 to 49 points.", "The remaining notes are on the crystal's structure and ground state.", "In our tests on oxides of divalent Mn or Ni, the gap in r²SCAN with a U was mostly too narrow, by up to 1.8 eV.", "r²SCAN+U can choose the wrong magnetic order, or give one to a crystal that really has none."], "caution": "The crystal's structure or ground state is in some doubt; see the notes after the results.", "values": {"curie_temperature_K": null}, "structure": {"cell": {"a": 4.851, "c": 21.482}, "sites": [["Sr", "3a", 0, 0, 0], ["Mn", "3b", 0, 0, 0.5], ["S", "6c", 0, 0, 0.2498], ["O", "6c", 0, 0, 0.3188], ["O", "18f", 0.0045, 0.2923, 0.7716]], "relaxed_in": "r²SCAN+U (U = 1.7 eV on Mn)", "starting_structure": "a calculated one from the Alexandria database"}, "ground_state": {"method": "r²SCAN+U", "program": "dft", "energy_above_hull_meV_per_atom": 23, "magnetic_order": "ferromagnetic", "kind_of_order_is_decided_in_this_method": false}, "notes_on_the_results": {"notes": ["They are fitted to E = −Σ J e·e over pairs of unit vectors, so a positive J favours parallel spins. There are 3 couplings, out to 9.1 Å, which take in those of longer bonds. The fit has no separate term for one bond within that reach, at 8.40 Å, so its coupling is either missing or taken in by others. They have as many terms as there are energies, so nothing tests the fit. The spins are Mn 5.0 μB, by the orders' net moments.", "No coupling reaches 0.01 meV, so its spins are as good as free, and there are no values.", "The remaining notes are on the crystal's structure and ground state.", "The magnetic order is undecided, since the lowest states are too close to rank with confidence.", "The gap depends on the order: in r²SCAN+U and on the same k-points, another state, with opposed spins and no net moment, has a gap that is 0.19 eV wider."]}, "run_times": {"this_property": ["r²SCAN+U single point, 4 runs (24 atoms, 36 k-points, spin-polarised): 8 to 10 s each on 16 vCPUs (AMD EPYC), summing to 36 s.", "r²SCAN+U single point, 2 runs (24 atoms, 49 k-points, spin-polarised): 19 to 23 s each on 4 vCPUs (AMD EPYC).", "Together these used 12 vCPU-minutes."]}}